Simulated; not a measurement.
{"formula": "CsKCuBr4", "space_group": "P2_1/m", "property": "electric field gradients and quadrupole couplings", "method": {"name": "r²SCAN+U+rVV10 (U = 3 eV on Cu)", "program": "dft", "known_error": "In our tests on 74 crystals, none a known magnet or with a U, 83 quadrupole couplings lay typically 10% from the measured ones, but small ones can be far off, and in four salts with nearly degenerate d orbitals Fe's Mössbauer splittings were mostly 1.6 to 3 times too large."}, "notes": ["The gradients are for atoms at rest. Vzz is the tensor's principal value of largest size. A coupling is the size of eQVzz/h, for the isotope's tabulated quadrupole moment Q (Stone, IAEA, INDC(NDS)-0833, 2021). A site's number counts its element's sites in the structure's order.", "The gradients are those of the magnetic state, whose order, uneven filling of the orbitals or slight distortion can give a site a gradient or an asymmetry that the structure's symmetry forbids. Where it makes a site's atoms differ, the largest is given. An NQR line leaves out the hyperfine field of that order, which would split it.", "The remaining notes are on the crystal's structure and ground state.", "In our tests on five chlorides and bromides, the gap in r²SCAN with a U was up to 1.5 eV too narrow.", "r²SCAN+U+rVV10 can choose the wrong magnetic order, or give one to a crystal that really has none."], "caution": "Some of these results are doubtful; see the notes after them.", "structure": {"cell": {"a": 6.325, "b": 7.678, "c": 9.717, "beta": 100.84}, "sites": [["Cs", "2e", 0.2327, 0.25, 0.4136], ["K", "2e", 0.6627, 0.25, 0.9557], ["Cu", "2e", 0.1215, 0.25, 0.7932], ["Br", "2e", 0.1856, 0.25, 0.0424], ["Br", "2e", 0.7897, 0.25, 0.633], ["Br", "4f", 0.2817, 0.5179, 0.7465]], "relaxed_in": "r²SCAN+U+rVV10 (U = 3 eV on Cu)", "starting_structure": "a calculated one from the Alexandria database"}, "values": {"sites": {"Cs": {"Vzz_1e21_V_per_m2": -1.23, "asymmetry": 0.82, "isotope": "133Cs", "quadrupole_coupling_size_MHz": 0.102, "highest_NQR_line_MHz": 0.02}, "K": {"Vzz_1e21_V_per_m2": 1.23, "asymmetry": 0.17, "isotope": "39K", "quadrupole_coupling_size_MHz": 1.79, "highest_NQR_line_MHz": 0.901}, "Cu": {"Vzz_1e21_V_per_m2": -14.8, "asymmetry": 0.23, "Vzz_axis": "at 62° to its shortest bond (to Br)", "isotope": "63Cu", "quadrupole_coupling_size_MHz": 78.5, "highest_NQR_line_MHz": 39.6}, "Br1": {"Vzz_1e21_V_per_m2": 25.1, "asymmetry": 0.25, "isotope": "79Br", "quadrupole_coupling_size_MHz": 187, "highest_NQR_line_MHz": 94.7}, "Br2": {"Vzz_1e21_V_per_m2": 25.3, "asymmetry": 0.27, "isotope": "79Br", "quadrupole_coupling_size_MHz": 189, "highest_NQR_line_MHz": 95.5}, "Br3": {"Vzz_1e21_V_per_m2": 24.6, "asymmetry": 0.18, "isotope": "79Br", "quadrupole_coupling_size_MHz": 183, "highest_NQR_line_MHz": 92.2}}}, "ground_state": {"method": "r²SCAN+U+rVV10", "program": "dft", "energy_above_hull_meV_per_atom": 23, "magnetic_order": "antiferromagnetic"}, "notes_on_the_results": {"notes": ["By Löwdin's projections, Cu's d orbitals hold 9.51 electrons, and dxy + dx²−y² − (dxz + dyz)/2 − dz² is −0.45, with z along the axis of Vzz. These counts move charge from anions to cations, so they compare only between sites with like neighbours, and to about 0.03 electron. A positive imbalance makes Vzz more positive, but uneven p orbitals, which aren't counted, often outweigh it.", "Where the asymmetry is near 1, Vzz's sign and axis say little.", "The remaining notes are on the crystal's structure and ground state.", "The electrons with a U may settle in several states, and this is the lowest that a search found in this cell."]}, "run_times": {"this_property": ["r²SCAN+U+rVV10 single point with electric field gradients (28 atoms, 48 k-points, spin-polarised): 52 s on 16 vCPUs (AMD EPYC).", "r²SCAN+U+rVV10 single point (28 atoms, 48 k-points, spin-polarised): 3.2 min on 16 vCPUs (Intel Xeon).", "Together these used 65 vCPU-minutes."]}}